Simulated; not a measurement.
{"step": "Al(CH3CH(CH2)CH3)2F* → Al(CH3CH(CH2)CH3)F* + CH3CH(CH2)CH3*", "abbreviations": {"CH3CH(CH2)CH3": "isobutyl, C4H9"}, "face": "RhAl(110)", "about": "Part of a network of reactions for the thermal atomic layer deposition of RhAl on itself. The slab was cut from the crystal at rev-vdW-DF2's lattice (a = 2.990 Å), and is 6.4 Å thick, with its lowest 50% of atoms held and Al and Rh outermost. In rev-vdW-DF2 it had the lowest surface energy of 8 endings of 5 low-index faces that aren't polar, each in its smallest cell, at chemical potentials midway between those of the film's equilibria with its two neighbouring solids. In rev-vdW-DF2's tests of this slab with Cl, CO and an adatom, a finer k-mesh than the energies' moved an energy of adsorption by up to 0.04 eV (2.3%), a wider cell (where the site was the same) by 0.009 eV (0.5%), and more held layers by 0.06 eV (3.7%), where the percentages are of those energies' mean size.", "method": "Plane-wave PAW DFT in our DFT code. rev-vdW-DF2 made the structures and vibrations, from starts that learned potentials proposed, and r²SCAN+rVV10, optB88-vdW and RPBE are single points on those structures. optB88-vdW is close kin to rev-vdW-DF2, so their agreement shows little, and RPBE has no dispersion, so it binds large fragments too weakly. A star marks what is adsorbed. Each fragment is alone in its cell on a clean face, where a film that grows is crowded and rough. Energies are electronic, with no zero-point energy unless they say so. The slab is Al56Rh56, with its lowest 56 atoms held, in a cell of 1.77 nm² by 27.5 Å, with a dipole correction. Its k-mesh is 2×2 shifted for structures and 2×2 shifted for energies, which are extrapolated from a Gaussian smearing of 0.2 eV. Each energy had a search for lower electronic states. rev-vdW-DF2's also tested for a magnet, and the other methods have spin only where it found one. Wavenumbers are with the slab held still, so by the reduced mass the stretch of a bond to one of its atoms is too low, by up to about half where that atom is much the lighter. Reactants and products are each at their lowest found, and apart, from runs that aren't among those timed here. Free molecules and solids were relaxed in rev-vdW-DF2 too, in cells and meshes of their own, and each method has one cutoff for them and the slab. Atoms count as bonded within 1.22 times the sum of their covalent radii plus 0.1 Å, and hollows of different stacking aren't told apart.", "search": "The learned potential PET-MAD began 18 scans and 40 guesses with the bonds half made, and refined the lowest, which it also tried at 24 other places. Another learned potential climbed from 32 copies of the lowest tops. DFT tried 4 of the lowest paths, and a lower one may exist. Moves between sites and conformers are taken to be faster than the step. One calculator jumped between all these structures, which is the likely cause of any warning on its trajectory's energy.", "known_errors": ["Against 15 barriers of small molecules on Ru, Rh, Ir and NiAl, derived from measurements (three are those of functionals that match molecular beams, one of them RPBE), the mean absolute error was 0.41 eV (46% of the mean size) in rev-vdW-DF2, 0.50 (55%) in r²SCAN+rVV10, 0.35 (39%) in optB88-vdW and 0.16 (18%) in RPBE. On average rev-vdW-DF2 put the 7 from the gas 0.56 eV (77%) too low, the 5 splittings on the surface 0.29 eV (31%) too low and the 3 recombinations 0.28 eV (22%) too high. In rev-vdW-DF2, 29 differences between them of over 0.2 eV (0.87 on average) were 58% off, and 86% had the right sign. So rev-vdW-DF2 missed our pass mark (0.2 eV and 25%, with differences under 50% off and 85% right in sign). RPBE met it. Trends between faces are barely tested. No measured case had a halogen, a precursor or a large ligand, or was on Mo or a silicide.", "In all 26 whole reactions that were checked against tabulated enthalpies (of metal halides, carbonyls and RuO₄), all four methods put the way from the gaseous precursor to the film too far uphill, by a mean 1.6 to 1.9 eV a molecule (47% to 57% of the mean size). Their spread doesn't show this error, and how it's shared among the steps is unknown.", "A random 162 steps were searched again on PET-MAD alone, about three times as hard and from another seed. In rev-vdW-DF2 its top was over 0.1 eV lower (about 14% of a typical barrier) in 24, and that much higher in 11. Only 10 of the lower ones were converged saddles that lead to the products, and those were at most 0.5 eV lower.", "As a test of the program alone, VASP made r²SCAN+rVV10 single points on the same structures for 1099 steps of smaller fragments without spin. Its barriers differed from our DFT code's by a mean 0.004 eV (0.6% of their mean size), and by at most 0.03."], "outcome": "The top is a saddle that was converged on DFT's forces, with a negative curvature along its mode. DFT relaxations from its two sides gave the structures before and after it. Those could stop at 0.05 eV/Å, so either may be a shelf and no true minimum.", "top_above_the_reactants_eV": {"rev-vdW-DF2": 0.35, "r²SCAN+rVV10": 0.34, "optB88-vdW": 0.46, "RPBE": 0.2, "range": "0.26 eV, 77% of their mean size (0.12 eV without RPBE)"}, "top_above_the_free_molecule_eV": {"rev-vdW-DF2": -1.76, "r²SCAN+rVV10": -2.06, "optB88-vdW": -1.78, "RPBE": -0.13, "range": "1.93 eV, 135% of their mean size (0.30 eV without RPBE)", "signs": "agree"}, "reaction_energy_eV": {"rev-vdW-DF2": -0.08, "r²SCAN+rVV10": -0.03, "optB88-vdW": 0.03, "RPBE": -0.37, "range": "0.40 eV, 314% of their mean size (0.11 eV without RPBE)", "signs": "too near zero to tell"}, "rates": {"about": "By transition-state theory, at kT/h over the highest in free energy of the top and the two sides, with no tunnelling, diffusion or count of equivalent paths. Where two fragments meet, a constant is per site, and is to be multiplied by both coverages. The adsorbate's atoms vibrate harmonically on a rigid slab, with imaginary modes and those under 50 cm⁻¹ raised to that, which understates the entropy of what is loosely bound.", "°C": [200, 300, 400], "forward": {"rev-vdW-DF2_zero_point_change_to_the_top_eV": 0.05, "rev-vdW-DF2_prefactor_over_the_top_at_300_°C_per_s": "8.4e+12", "log10_rate_constant_per_s": {"rev-vdW-DF2": [8.6, 9.4, 9.9], "r²SCAN+rVV10": [8.7, 9.4, 10.0], "optB88-vdW": [7.4, 8.4, 9.1], "RPBE": [10.2, 10.7, 11.0], "range": [2.8, 2.3, 1.9], "range_without_RPBE": [1.3, 1.0, 0.9]}}, "backward": {"rev-vdW-DF2_zero_point_change_to_the_top_eV": 0.01, "rev-vdW-DF2_prefactor_over_the_top_at_300_°C_per_s": "1.0e+12", "log10_rate_constant_per_s": {"rev-vdW-DF2": [7.4, 8.2, 8.8], "r²SCAN+rVV10": [8.0, 8.7, 9.2], "optB88-vdW": [7.4, 8.2, 8.7], "RPBE": [5.9, 7.0, 7.7], "range": [2.1, 1.7, 1.5], "range_without_RPBE": [0.6, 0.5, 0.5]}}, "from_the_gas": {"about": "Of an ideal gas that is trapped at every collision, and then either leaves or takes this step, on 15 sites a nm².", "collisions_per_site_and_s_at_10_Pa": [6400.0, 5800.0, 5300.0], "log10_chance_per_collision": {"rev-vdW-DF2": [0.0, 0.0, 0.0], "r²SCAN+rVV10": [0.0, 0.0, 0.0], "optB88-vdW": [0.0, 0.0, 0.0], "RPBE": [-5.6, -5.8, -5.8], "range": [5.6, 5.8, 5.8], "range_without_RPBE": [0.0, 0.0, 0.0]}}}, "in_rev-vdW-DF2": {"apart": {"Al(CH3CH(CH2)CH3)2F*": "Al to 1 Al and 1 Rh; F to 1 Al", "Al(CH3CH(CH2)CH3)F*": "Al to 2 Al and 2 Rh; F to 1 Al", "CH3CH(CH2)CH3*": "C to 1 Rh"}, "along_the_path": {"before": {"eV_against_the_top_on_the_structures_mesh": -0.15, "parting_Al1–C15_Å": 2.22, "bonded": "Al to 2 Al and 2 Rh; C to 1 Rh; F to 1 Al"}, "top": {"eV_against_the_top_on_the_structures_mesh": 0.0, "parting_Al1–C15_Å": 2.94, "bonded": "Al to 2 Al and 2 Rh; C to 1 Rh; F to 1 Al"}, "after": {"eV_against_the_top_on_the_structures_mesh": -0.03, "parting_Al1–C15_Å": 3.38, "bonded": "Al to 2 Al and 2 Rh; C to 2 Rh; H to 1 Rh; F to 1 Al"}}, "at_the_top": {"bonds_to_the_slab_Å": {"Al1–Rh(s)": [2.45, 2.65], "Al1–Al(s)": [2.73, 3.1], "C15–Rh(s)": [2.25], "F28–Al(s)": [1.93]}, "own_bonds_Å": {"Al1–C2": 1.98, "C2–C5": 1.54, "C5–C7": 1.53, "C5–C11": 1.53, "C15–C18": 1.54, "C18–C20": 1.53, "C18–C24": 1.52, "Al1–F28": 1.83}, "bader_charge_e": 0.08, "bader_charges_e": {"Al1": 2.05, "C2": -0.67, "C5": 0.07, "C7": 0.02, "C11": 0.03, "C15": -0.24, "C18": 0.07, "C20": 0.02, "C24": 0.02, "F28": -0.96}, "work_function_eV": {"clean": 5.02, "with_it": 4.68}, "d_band_centre_of_the_bonded_atoms_when_clean_eV": -1.62, "largest_move_of_a_slab_atom_Å": 0.29, "wavenumbers_cm-1": "81i 38 52 55 63 69 87 109 122 146 163 167 200 212 223 234 243 261 287 291 349 358 378 403 421 487 517 591 649 660 796 800 887 896 911 926 938 943 988 996 1044 1058 1136 1139 1147 1152 1171 1186 1260 1302 1312 1326 1344 1346 1357 1364 1368 1384 1423 1429 1431 1437 1443 1448 1448 1451 2616 2687 2844 2875 2906 2921 2921 2929 2929 2964 2980 2986 2989 2993 2996 2999 3001 3008", "structure_Å": "Al1 0.00 0.00 1.96; C2 -1.01 -0.01 3.66; H3 -0.33 -0.02 4.53; H4 -1.59 0.93 3.72; C5 -1.98 -1.21 3.74; H6 -2.57 -1.25 2.80; C7 -1.24 -2.54 3.88; H8 -0.64 -2.55 4.81; H9 -0.56 -2.73 3.04; H10 -1.95 -3.38 3.93; C11 -2.98 -1.02 4.89; H12 -2.46 -0.98 5.86; H13 -3.70 -1.86 4.93; H14 -3.55 -0.09 4.77; C15 2.11 2.05 2.08; H16 3.21 2.23 1.90; H17 2.16 1.20 2.80; C18 1.59 3.30 2.81; H19 1.48 4.15 2.09; C20 2.63 3.78 3.83; H21 3.59 4.00 3.33; H22 2.81 3.00 4.59; H23 2.30 4.69 4.34; C24 0.23 3.14 3.47; H25 -0.09 4.08 3.93; H26 -0.55 2.86 2.74; H27 0.26 2.37 4.26; F28 1.31 -1.27 2.07; Al(s) -1.13 2.08 -0.04; Al(s) 1.41 -1.49 0.16; Rh(s) -1.07 -0.51 -0.18; Rh(s) 1.36 1.30 0.09"}}, "notes": ["Whatever has over nine atoms other than H is in a wider cell than the rest. Each energy is taken against its own cell's clean slab.", "No barrier was sought between the gas and its adsorbed state."], "run_times": ["a search for a fragment's poses with the learned potential PET-MAD (140 atoms): 1,800 s on 16 vCPUs (Intel Xeon).", "a search for a step's saddles with the learned potential PET-MAD (140 atoms): 2,261 s on 16 vCPUs (Intel Xeon).", "rev-vdW-DF2 search for a saddle and its ends in our DFT code, with the learned potential PET-MAD choosing the steps, 2 runs (140 atoms): 479 to 1,830 s each on 16 vCPUs (AMD EPYC).", "rev-vdW-DF2 relaxation of a slab in our DFT code (112 atoms): 67 s on 16 vCPUs (AMD EPYC).", "rev-vdW-DF2 single point on a slab in our DFT code, with a search for lower electronic states, 3 runs (112 to 140 atoms): 45 to 396 s each on 16 vCPUs (AMD EPYC).", "r²SCAN+rVV10 single point on a slab in our DFT code, with a search for lower electronic states, 2 runs (112 to 140 atoms): 139 to 220 s each on 16 vCPUs (AMD EPYC).", "optB88-vdW single point on a slab in our DFT code, with a search for lower electronic states, 2 runs (112 to 140 atoms): 38 to 58 s each on 16 vCPUs (AMD EPYC).", "RPBE single point on a slab in our DFT code, with a search for lower electronic states, 2 runs (112 to 140 atoms): 48 to 54 s each on 16 vCPUs (AMD EPYC).", "searches for saddles and their ends with a learned potential, and not DFT (140 atoms): 29 s on one shared H100.", "rev-vdW-DF2 force constants of an adsorbate by finite differences in our DFT code, 5 runs (140 atoms): 921 to 4,946 s each on 16 vCPUs (AMD EPYC, Intel Xeon)."]}